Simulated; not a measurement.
{"formula": "RhCu3", "space_group": "C2/m", "property": "orbital make-up of the electronic states", "method": {"name": "r²SCAN, with Löwdin's projections of the states", "program": "our DFT code", "known_error": "In our tests on 61 crystals, our DFT code and VASP agreed within 0.05 eV on a centre and 1 point on a share nine times in ten, but another choice of orbitals often changes a share by 10 to 60% of itself, and typically moves a centre by 0.1 eV, or by 0.3 for an early metal's d and 0.7 for a metal's p."}, "notes": ["Our DFT code projects the states on free atoms' orbitals, made orthogonal by Löwdin's method, and our own script averages over energy, so counts and shares are approximate.", "A shell's centre is the mean energy of the middle 80% of its filled states, over all its element's atoms, and its marks are the means around their 10% and 90% points. Its count includes its share of the bonds, so a formally empty shell has one too.", "Energies are from the Fermi level, and states are counted down to −12 eV. A shell may have gaps between its marks, so its centre is a mean and needn't be a level. Weight in a distant band can pull a mark far out, and the centre too.", "Densities of states are of both spins, and are converged to about 5%, except beside narrow peaks and in dips. Those at the Fermi level are averaged over about 0.1 eV, so beside a steep edge they take in its tail.", "The rest of the states lies in shells that aren't named, such as most elements' outer s, or in no orbital, as between the atoms. Most metals' empty p shells aren't projected on, so their neighbours' counts and shares take in part of that weight."], "caution": "The crystal's structure or ground state is in some doubt; see the notes after the results.", "structure": {"cell": {"a": 8.589, "b": 2.596, "c": 4.453, "beta": 101.24}, "sites": [["Rh", "2a", 0, 0, 0], ["Cu", "2d", 0, 0.5, 0.5], ["Cu", "4i", 0.2479, 0, 0.7449]], "relaxed_in": "r²SCAN", "starting_structure": "a calculated one from the Alexandria database"}, "values": {"filled_shells": {"Rh 4d": {"electrons_per_atom": 8.5, "centre_eV": -2.56, "lower_mark_eV": -5.1, "upper_mark_eV": -0.5}, "Cu 3d": {"electrons_per_atom": 9.8, "centre_eV": -2.86, "lower_mark_eV": -4.4, "upper_mark_eV": -1.4}}, "states_at_the_fermi_level_per_eV_per_atom": 0.52, "mean_states_per_eV_per_atom_in_ranges_from_the_fermi_level": {"−1.5 to 0 eV": 1.07, "−0.3 to 0 eV": 0.56, "0 to 0.3 eV": 0.59, "0 to 1.5 eV": 0.38}, "shares_at_the_fermi_level_percent": {"Rh 4d": 55, "Cu 3d": 22, "the rest": 23}, "states_at_the_fermi_level_per_eV_per_atom_of_its_element": {"Rh 4d": 1.14, "Cu 3d": 0.15}}, "ground_state": {"method": "r²SCAN", "program": "our DFT code", "energy_above_hull_meV_per_atom": 37, "magnetic_order": "antiferromagnetic", "kind_of_order_is_decided_in_this_method": false}, "notes_on_the_results": {"notes": ["Within 1.5 eV of the Fermi level the density of states, per eV and atom and averaged over about 0.1 eV, is highest (1.63) at the lower end of that range. Within 1.5 eV of the Fermi level it is lowest (0.26) at +1.15 eV.", "The remaining notes are on the crystal's structure and ground state.", "Another structure of this formula, one from Alexandria in space group Pnma, lies 28 meV per atom below the crystal.", "The magnetic order is undecided, since the lowest states are too close to rank with confidence. DFT often gives a metal weak moments that the real one lacks, so this one's may not be real.", "The ground state leaves out spin–orbit coupling, which is strong on Rh, and can change or remove the moments, and with them the order and any gap."]}, "run_times": {"this_property": ["Our DFT code, r²SCAN single point with density of states (8 atoms, 784 k-points, 5,408-point k-mesh for the density of states, spin-polarised): 2.3 min on 16 vCPUs (Intel Xeon)."]}}